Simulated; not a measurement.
{"formula": "Mg3CdO4", "space_group": "Pmmm", "property": "elastic stiffness", "method": {"name": "r²SCAN, from the stresses under strains of about 1% with the atoms relaxed, at 0 K", "program": "dft", "known_error": "In our tests of r²SCAN on semiconductors and insulators without moments, the bulk modulus was typically 6% from the measured one (167 crystals), and the shear modulus 4%, mostly too high (57)."}, "notes": ["The constants are the independent ones, in Voigt's notation, with x along a and y in the plane of a and b.", "The first three moduli are a polycrystal's, as Hill's means of Reuss's and Voigt's bounds, and they give the sound speeds and the Debye temperature. The hydrostatic bulk modulus is a single crystal's, in the limit of zero pressure. The minimum conductivity is Cahill's estimate of what vibrations alone would carry in the same solid fully disordered, at high temperature, and isn't the crystal's.", "An elastically stable crystal can still have unstable vibrations.", "The remaining notes are on the crystal's structure and ground state.", "The gap in r²SCAN is typically 20 to 30% too narrow, by our tests."], "caution": "The crystal's structure or ground state is in some doubt; see the notes after the results.", "structure": {"cell": {"a": 3.06, "b": 4.381, "c": 6.207}, "sites": [["Mg", "1a", 0, 0, 0], ["Mg", "2t", 0.5, 0.5, 0.2396], ["Cd", "1c", 0, 0, 0.5], ["O", "1e", 0, 0.5, 0], ["O", "1g", 0, 0.5, 0.5], ["O", "2s", 0.5, 0, 0.2234]], "relaxed_in": "r²SCAN", "starting_structure": "a calculated one from the Open Quantum Materials Database"}, "values": {"bulk_modulus_GPa": 160, "shear_modulus_GPa": 98.0, "young_modulus_GPa": 244, "poisson_ratio": 0.25, "elastically_stable": true, "elastic_constants_GPa": {"C11": 302, "C12": 99.6, "C13": 70.6, "C22": 267, "C23": 113, "C33": 304, "C44": 109, "C55": 79.3, "C66": 112}, "density_g_per_cm3": 4.98, "hydrostatic_bulk_modulus_GPa": 160, "bulk_modulus_bounds_GPa": [160, 160], "shear_modulus_bounds_GPa": [96.6, 99.4], "universal_anisotropy_index": 0.15, "bulk_over_shear_modulus": 1.63, "young_moduli_along_x_y_z_GPa": [262, 206, 254], "linear_compressibilities_along_x_y_z_per_TPa": [2.15, 2.09, 2.01], "longitudinal_sound_speed_km_per_s": 7.64, "transverse_sound_speed_km_per_s": 4.44, "mean_sound_speed_km_per_s": 4.92, "debye_temperature_K": 672, "minimum_lattice_thermal_conductivity_W_per_m_K": 1.9}, "ground_state": {"method": "r²SCAN", "program": "dft", "energy_above_hull_meV_per_atom": 83, "magnetic_order": "none"}, "notes_on_the_results": {"notes": ["The remaining notes are on the crystal's structure and ground state.", "Another structure of this formula, one built by analogy with a form of Ca₃CdO₄, in space group Cmmm, lies 6 meV per atom below the crystal."]}, "run_times": {"this_property": ["r²SCAN relaxation in a fixed cell for the elastic constants, 6 runs (8 atoms, 210 k-points, 4 steps): 13 to 23 s each on 4 vCPUs (AMD EPYC), summing to 1.8 min."]}}